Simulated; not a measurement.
{"formula": "ScZn11Al", "space_group": "C2/m", "property": "Bader charges", "method": {"name": "r²SCAN, with Bader's analysis of the density", "program": "our DFT code", "known_error": "In our tests on over 100 crystals, our DFT code's and VASP's mean charges of an element differed by 0.01 e in the median, and by about 0.3 e at most, in perchlorates, where our DFT code's match a calculation with all the electrons."}, "notes": ["Sites are numbered by element in the order of the structure's list, and are given only where an element's atoms differ by 0.05 e or more.", "A Bader charge is not an oxidation state: in a salt it's usually smaller, and in an alloy it also counts how the atoms share the space.", "Our own script averages the atoms' charges, and gives any maximum of the density on a bond between two like atoms of a non-metal or metalloid to those atoms.", "Electrons between the atoms, as in an electride, count as an atom's unless the density has a maximum there."], "values": {"mean_charges_e": {"Sc": 1.51, "Zn": -0.23, "Al": 1.07}, "charges_of_unlike_sites_e": {"Zn1": -0.4, "Zn2": -0.13, "Zn3": -0.32, "Zn4": -0.16}, "mean_basin_volumes_Å3": {"Sc": 12.8, "Zn": 15.5, "Al": 10.4}}, "structure": {"cell": {"a": 5.175, "b": 12.223, "c": 6.626, "beta": 112.64}, "sites": [["Sc", "2a", 0, 0, 0], ["Zn", "2d", 0, 0.5, 0.5], ["Zn", "4e", 0.25, 0.25, 0], ["Zn", "8j", 0.1043, 0.3919, 0.2133], ["Zn", "8j", 0.1762, 0.1767, 0.3507], ["Al", "2c", 0, 0, 0.5]], "relaxed_in": "r²SCAN", "starting_structure": "a calculated one from the Alexandria database"}, "ground_state": {"method": "r²SCAN", "program": "our DFT code", "energy_above_hull_meV_per_atom": 11, "magnetic_order": "none"}, "run_times": {"this_property": ["Our DFT code, r²SCAN single point with Bader charges (13 atoms, 450 k-points): 24 s on 16 vCPUs (AMD EPYC)."]}}